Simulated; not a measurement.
{"formula": "EuCdSn", "space_group": "P6_3mc", "property": "band gap", "method": {"name": "HSE06, without phonons or spin–orbit coupling", "program": "dft", "known_error": "In our tests HSE06 closed several narrow gaps, of up to 0.3 eV, and an optical one of 0.75 eV. A zero can also be false where the real crystal has a lower symmetry."}, "notes": ["The remaining notes are on the crystal's structure and ground state.", "r²SCAN puts Eu's filled 4f levels too high, which narrows the gap of a compound of divalent Eu or closes it, and its volume can be 5% too small.", "r²SCAN can choose the wrong magnetic order in a metal."], "structure": {"cell": {"a": 4.94, "c": 7.853}, "sites": [["Eu", "2a", 0, 0, 0], ["Cd", "2b", "1/3", "2/3", 0.2022], ["Sn", "2b", "1/3", "2/3", 0.7889]], "relaxed_in": "r²SCAN", "starting_structure": "a calculated one from the Materials Project"}, "values": {"band_gap_eV": 0.0}, "ground_state": {"method": "r²SCAN", "program": "dft", "energy_above_hull_meV_per_atom": 0, "band_gap_eV": 0.0, "band_gap_with_spin_orbit_eV": 0.0, "magnetic_order": "ferromagnetic"}, "notes_on_the_results": {"notes": ["Neither spin has a gap at the Fermi level in HSE06.", "The remaining notes are on the crystal's structure and ground state.", "Spin–orbit coupling takes the ground state's density of states at the Fermi level from 0.14 to 0.38 per eV per atom."]}, "run_times": {"this_property": ["HSE06 single point with band energies, 2 runs (6 atoms, 144 k-points, bands at 2 k-points, spin-polarised): 2.1 to 2.4 min each on 16 vCPUs (AMD EPYC).", "PBEsol+U single point, 2 runs (6 atoms, 18 k-points, spin-polarised): 6 to 7 s each on 4 vCPUs (AMD EPYC).", "PBEsol+U search for the lowest filling of the orbitals (6 atoms, 18 k-points, spin-polarised, light settings): 12 s on 4 vCPUs (AMD EPYC).", "Together these used 73 vCPU-minutes."]}}